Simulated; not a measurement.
{"formula": "KNpSnBr6", "space_group": "P-31c", "property": "relaxed structure and formation energy", "method": {"name": "r²SCAN+U (U = 1 eV on Np)", "program": "dft", "known_error": "On 18 oxides and halides of Np and Pu in our tests, each left out of the fit of its elements' energies, it missed measured formation enthalpies by 0.04 eV per atom on average, but, partly against estimated enthalpies, it put some halides 0.05 to 0.27 too low."}, "notes": ["A learned potential took the relaxation's first steps, and DFT finished it. No distortion of lower symmetry was looked for, except any that an order of spins or orbitals brings, so the crystal may be unstable against one.", "The values with spin–orbit coupling rest on a further run, with no atom moved and the spins started along c. All the others leave it out.", "The hull is built from a list of measured and predicted phases of these elements, in the same method. Most of those were relaxed by a learned potential and then loosely by DFT, which in a few left the potential's cell as it was.", "The energies of the metals with a U, and of O₂, F₂ and Cl₂, each have a shift that is fitted to measured formation enthalpies.", "In our tests on halides, partly against estimated enthalpies, the method favoured trivalent Np too much, by up to 0.25 eV per atom, which bears on the energy above the hull.", "The formation energy is relative to bcc K, Np's fitted energy, grey Sn and solid Br₂.", "Our list of phases has no other structure of this formula, so none was compared.", "The moments on neptunium are the spins alone, without the orbital moment, which opposes the spin and is usually as large or larger. The real moments on neptunium, and their order, may be quite different, or they may vanish.", "Neptunium has no stable isotope, so this crystal is radioactive.", "The formation energy isn't corrected for spin–orbit coupling.", "In our tests on NpO₂ and PuO₂, the gap in r²SCAN+U was 0.9 to 1.4 eV too narrow (against the measured gaps in McCleskey et al., J. Appl. Phys. 113, 013515, 2013).", "r²SCAN+U can choose the wrong magnetic order, or give one to a crystal that really has none."], "caution": "Some of these results are doubtful; see the notes after them.", "structure": {"cell": {"a": 7.607, "c": 14.04}, "sites": [["K", "2b", 0, 0, 0], ["Np", "2c", "1/3", "2/3", 0.25], ["Sn", "2d", "2/3", "1/3", 0.25], ["Br", "12i", 0.0075, 0.3679, 0.1305]], "relaxed_in": "r²SCAN+U (U = 1 eV on Np)", "before_relaxation": {"source": "a calculated one from the Alexandria database", "space_group": "P-31c", "cell": {"a": 7.686, "c": 14.196}, "sites": [["K", "2b", 0, 0, 0], ["Np", "2c", "1/3", "2/3", 0.25], ["Sn", "2d", "2/3", "1/3", 0.25], ["Br", "12i", 0.0102, 0.3684, 0.1345]]}}, "values": {"formation_energy_eV_per_atom": -1.587, "energy_above_hull_meV_per_atom": 29, "band_gap_eV": 2.82, "gap_is_direct": true, "least_direct_gap_eV": 2.82, "density_g_per_cm3": 4.13, "volume_Å3_per_atom": 39.09, "magnetic_order": "ferromagnetic", "kind_of_order_is_decided_in_this_method": false, "net_moment_μB_per_formula_unit": 4.0, "band_gap_with_spin_orbit_eV": 2.78, "dimensions_of_bonding": 3, "is_polar": false, "nearest_neighbours_Å": {"Np–Br": 2.91, "Sn–Br": 2.99, "K–Br": 3.32}, "neighbours": {"K": "6 Br at 3.32 Å [KBr₆ octahedron]", "Np": "6 Br at 2.91 Å [NpBr₆ octahedron, angles 85 to 95°]", "Sn": "6 Br at 2.99 Å [SnBr₆ octahedron, angles 83 to 95°]", "Br": "1 Np at 2.91 Å, 1 Sn at 2.99 Å and 1 K at 3.32 Å"}, "lowest_mixture_of_other_formulas": [{"formula": "K2NpBr5", "space_group": "Pnma", "share_of_atoms": 0.444, "formation_energy_eV_per_atom": -2.023, "structure_is_by_analogy": true}, {"formula": "SnBr2", "space_group": "Pnma", "share_of_atoms": 0.333, "formation_energy_eV_per_atom": -0.831, "structure_is_from": "the Materials Project"}, {"formula": "NpBr3", "space_group": "P6_3/m", "share_of_atoms": 0.222, "formation_energy_eV_per_atom": -1.975, "structure_is_from": "the Materials Project"}], "energy_above_that_mixture_meV_per_atom": 29}, "notes_on_the_results": {"notes": ["Through its 6 Br, Np shares edges with 3 Sn. Through its 6 Br, Sn shares edges with 3 Np. That count leaves out K.", "The magnetic order is undecided, since the lowest states are too close to rank with confidence. The spins lie 7.6 Å or more apart and hardly couple, so they would be paramagnetic at all but the lowest temperatures.", "Occupations of the f shells' natural orbitals, out of 1 for each spin, with U = 1 eV on Np: Np, majority 1.00 × 4, 0.04 × 2, 0.01 and minority 0.03 × 3, 0.01 × 3, 0.00. These 5f orbitals are found without spin–orbit coupling, which would mix them, so the real states are combinations of them.", "The electrons with a U may settle in several states, and this is the lowest that a search found in this cell.", "The band gap is direct, at Γ. Both edges of the gap belong to the majority spin."]}, "run_times": {"relaxation_and_ground_state": ["The learned potential PET-OMat, first guess at the structure, which DFT may not use (18 atoms): 8 s on 4 vCPUs (AMD EPYC).", "r²SCAN+U single point, 8 runs (18 atoms, spin-polarised): from 60 s (12 k-points, light settings) to 1.9 min (18 k-points) on 4 vCPUs (Intel Xeon), summing to 10 min.", "r²SCAN+U single point, 4 runs (36 atoms, spin-polarised, light settings): from 39 s (6 k-points) to 2.5 min (16 k-points) on 16 vCPUs (Intel Xeon), summing to 4.6 min.", "r²SCAN+U search for the lowest filling of the orbitals, 2 runs (18 atoms, 4 k-points, spin-polarised, light settings): 39 to 47 s each on 4 vCPUs (Intel Xeon).", "r²SCAN+U relaxation, 3 runs (18 atoms, spin-polarised): from 60 s to 2.1 min (both of those: 75 k-points, 2 steps) on 16 vCPUs (Intel Xeon), summing to 4.8 min.", "r²SCAN+U single point with band energies, 3 runs (18 atoms, spin-polarised): from 35 s (12 k-points, bands at 14 k-points) to 70 s (75 k-points, bands at 30 k-points) on 16 vCPUs (Intel Xeon), summing to 2.6 min.", "r²SCAN+U+SOC single point with band energies (18 atoms, 12 k-points, bands at 14 k-points): 4.0 min on 16 vCPUs (Intel Xeon).", "Together these used 5.0 vCPU-hours."]}}